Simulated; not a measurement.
{"formula": "LaThTaN4", "space_group": "I4mm", "property": "electric field gradients and quadrupole couplings", "method": {"name": "r²SCAN", "program": "dft", "known_error": "In our tests on 74 crystals, 83 quadrupole couplings of various elements lay typically 10% from the measured ones, and within 25% four times in five, though small ones can be far off."}, "notes": ["The gradients are for atoms at rest. Vzz is the tensor's principal value of largest size. A coupling is the size of eQVzz/h, for the isotope's tabulated quadrupole moment Q (Stone, IAEA, INDC(NDS)-0833, 2021). A site's number counts its element's sites in the structure's order.", "Spin–orbit coupling is left out, which can move the gradients at and beside Th and Ta. In our tests it moved some heavy elements' by next to nothing, and Bi's in Bi₂Se₃ by over half.", "We haven't compared a gradient at Th with measurement, so the known error doesn't cover it."], "caution": "The crystal's structure or ground state is in some doubt; see the notes after the results.", "structure": {"cell": {"a": 4.005, "c": 12.818}, "sites": [["La", "2a", 0, 0, 0], ["Th", "2a", 0, 0, 0.2902], ["Ta", "2a", 0, 0, 0.6419], ["N", "2a", 0, 0, 0.4827], ["N", "2a", 0, 0, 0.8244], ["N", "4b", 0, 0.5, 0.1633]], "relaxed_in": "r²SCAN", "starting_structure": "a calculated one from the Alexandria database"}, "values": {"sites": {"La": {"Vzz_1e21_V_per_m2": -14.2, "asymmetry": 0.0, "isotope": "139La", "quadrupole_coupling_size_MHz": 70.9, "highest_NQR_line_MHz": 15.2}, "Th": {"Vzz_1e21_V_per_m2": -26.7, "asymmetry": 0.0, "isotope": "229Th", "quadrupole_coupling_size_MHz": 2005, "highest_NQR_line_MHz": 601}, "Ta": {"Vzz_1e21_V_per_m2": 24.3, "asymmetry": 0.0, "isotope": "181Ta", "quadrupole_coupling_size_MHz": 1863, "highest_NQR_line_MHz": 399}, "N1": {"Vzz_1e21_V_per_m2": -3.16, "asymmetry": 0.0, "Vzz_axis": "along c (towards a neighbouring Ta)", "isotope": "14N", "quadrupole_coupling_size_MHz": 1.56, "highest_NQR_line_MHz": 1.17}, "N2": {"Vzz_1e21_V_per_m2": -3.25, "asymmetry": 0.0, "Vzz_axis": "along c (along its bonds to La and Ta)", "isotope": "14N", "quadrupole_coupling_size_MHz": 1.61, "highest_NQR_line_MHz": 1.21}, "N3": {"Vzz_1e21_V_per_m2": -2.13, "asymmetry": 0.07, "Vzz_axis": "at right angles to c (towards a neighbouring Ta)", "isotope": "14N", "quadrupole_coupling_size_MHz": 1.05, "highest_NQR_line_MHz": 0.808}}}, "ground_state": {"method": "r²SCAN", "program": "dft", "energy_above_hull_meV_per_atom": 11, "magnetic_order": "none"}, "notes_on_the_results": {"notes": ["By Löwdin's projections, N1's p orbital along the axis of Vzz holds 1.45 electrons, and the two across it 1.37 each on average; N2's p orbital along the axis of Vzz holds 1.43 electrons, and the two across it 1.36 each on average; N3's p orbital along the axis of Vzz holds 1.44 electrons, and the two across it 1.38 each on average. These counts move charge from anions to cations, so they compare only between sites with like neighbours, and to about 0.03 electron. In our tests an imbalance of under 0.2 electron followed the gradient poorly.", "The remaining notes are on the crystal's structure and ground state.", "In r²SCAN, a gap as narrow as this crystal's is often half the real one, or less."]}, "run_times": {"this_property": ["r²SCAN single point with electric field gradients (7 atoms, 400 k-points): 13 s on 4 vCPUs (Intel Xeon).", "r²SCAN single point (7 atoms, 400 k-points): 24 s on 4 vCPUs (Intel Xeon).", "Together these used 2.5 vCPU-minutes."]}}